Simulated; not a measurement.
{"formula": "Sr5Al2Bi6", "space_group": "Pbam", "property": "orbital make-up of the electronic states", "method": {"name": "r²SCAN+rVV10, with Löwdin's projections of the states", "program": "our DFT code", "known_error": "In our tests on 61 crystals, our DFT code and VASP agreed within 0.05 eV on a centre and 1 point on a share nine times in ten, but another choice of orbitals often changes a share by 10 to 60% of itself, and typically moves a centre by 0.1 eV, or by 0.3 for an early metal's d and 0.7 for a metal's p."}, "notes": ["Our DFT code projects the states on free atoms' orbitals, made orthogonal by Löwdin's method, and our own script averages over energy, so counts and shares are approximate.", "A shell's centre is the mean energy of the middle 80% of its filled states, over all its element's atoms, and its marks are the means around their 10% and 90% points. Its count includes its share of the bonds, so a formally empty shell has one too.", "Energies are from the valence-band top, and states are counted down to −17 eV. A shell may have gaps between its marks, so its centre is a mean and needn't be a level. Weight in a distant band can pull a mark far out, and the centre too.", "The shares of the highest filled and the lowest empty state are means over any states that are degenerate with them. Those within 0.3 eV can differ, since a flatter band nearby can outweigh that state.", "The rest of the states lies in shells that aren't named, such as most elements' outer s, or in no orbital, as between the atoms. Most metals' empty p shells aren't projected on, so their neighbours' counts and shares take in part of that weight.", "The empty d shell of Sr is projected on for the shares, and not for the counts.", "The d shell of Sr is wide enough to take in part of the neighbours' states, so its weight in the filled states can be too high.", "These states are calculated without spin–orbit coupling, which would split Bi 6p, and could mix or swap the make-up of the band edges.", "The remaining notes are on the crystal's structure and ground state.", "Without spin–orbit coupling, the gap in r²SCAN+rVV10 of a compound of Pb, Bi or Po can be far wider than the real one, as it is in PbTe and Bi₂Te₃."], "values": {"filled_shells": {"Al 3p": {"electrons_per_atom": 2.0, "centre_eV": null, "lower_mark_eV": null, "upper_mark_eV": -1.6}, "Bi 6s": {"electrons_per_atom": 1.7, "centre_eV": -10.69, "lower_mark_eV": -11.7, "upper_mark_eV": -8.4}, "Bi 6p": {"electrons_per_atom": 4.3, "centre_eV": -2.01, "lower_mark_eV": -4.1, "upper_mark_eV": -0.9}}, "shares_within_0.3_eV_of_the_valence_band_top_percent": {"Bi 6p": 81, "Sr 4d": 15, "Al 3p": 1, "the rest": 2}, "shares_within_0.3_eV_of_the_conduction_band_bottom_percent": {"Bi 6p": 43, "Sr 4d": 27, "Al 3p": 9, "Bi 6s": 7, "the rest": 14}, "shares_of_the_highest_filled_state_percent": {"Bi 6p": 88, "Sr 4d": 9, "Al 3p": 1, "the rest": 2}, "shares_of_the_lowest_empty_state_percent": {"Bi 6p": 36, "Sr 4d": 30, "Bi 6s": 9, "Al 3p": 7, "the rest": 17}}, "structure": {"cell": {"a": 12.859, "b": 14.832, "c": 4.69}, "sites": [["Sr", "2a", 0, 0, 0], ["Sr", "4g", 0.0919, 0.2479, 0], ["Sr", "4g", 0.1688, 0.5188, 0], ["Al", "4h", 0.1728, 0.7095, 0.5], ["Bi", "4g", 0.1622, 0.8177, 0], ["Bi", "4h", 0.0184, 0.3988, 0.5], ["Bi", "4h", 0.1579, 0.093, 0.5]], "relaxed_in": "r²SCAN+rVV10", "starting_structure": "a calculated one from the Alexandria database"}, "ground_state": {"method": "r²SCAN+rVV10", "program": "our DFT code", "energy_above_hull_meV_per_atom": 0, "magnetic_order": "none"}, "notes_on_the_results": {"notes": ["Part of Al 3p lies far down, among the s bands, which pull its lower mark down to −10.6 eV, and can pull its centre too, which comes out at −3.72 eV, so neither is given as a value.", "The remaining notes are on the crystal's structure and ground state.", "Spin–orbit coupling takes the ground state's density of states at the Fermi level from 0.00 to 0.03 per eV per atom."]}, "run_times": {"this_property": ["Our DFT code, r²SCAN+rVV10 single point with density of states, 2 runs (26 atoms, 54 k-points, 240-point k-mesh for the density of states): 73 to 80 s each on 16 vCPUs (AMD EPYC).", "Of these, the runs added for the analysis of the shells (methods run: r²SCAN+rVV10) used 21 vCPU-minutes.", "Of these, the runs added for the analysis of the band edges (methods run: r²SCAN+rVV10) used 19 vCPU-minutes.", "A calculation may also rest on runs that weren't added for it."]}}